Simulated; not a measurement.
{"formula": "Cu2Fe2Ge4O13", "space_group": "P2_1/m", "property": "electric field gradients and quadrupole couplings", "method": {"name": "r²SCAN+U (U = 3 eV on Cu and 2.5 eV on Fe)", "program": "dft", "known_error": "In our tests on 74 crystals, none a known magnet or with a U, 83 quadrupole couplings lay typically 10% from the measured ones, but small ones can be far off, and in four salts with nearly degenerate d orbitals Fe's Mössbauer splittings were mostly 1.6 to 3 times too large."}, "notes": ["The gradients are for atoms at rest. Vzz is the tensor's principal value of largest size. A coupling is the size of eQVzz/h, for the isotope's tabulated quadrupole moment Q (Stone, IAEA, INDC(NDS)-0833, 2021). A site's number counts its element's sites in the structure's order.", "The gradients are those of the magnetic state, whose order, uneven filling of the orbitals or slight distortion can give a site a gradient or an asymmetry that the structure's symmetry forbids. Where it makes a site's atoms differ, the largest is given. An NQR line leaves out the hyperfine field of that order, which would split it.", "The remaining notes are on the crystal's structure and ground state.", "In our tests on ten oxides and oxychlorides of divalent Cu, the gap in r²SCAN with a U missed measured ones by 0.4 eV on average, and was from 1.0 too narrow to 0.4 too wide.", "r²SCAN+U can choose the wrong magnetic order, or give one to a crystal that really has none.", "Where Cu is beyond divalent, the gap and the moments can be false: r²SCAN with a U gave both to LaCuO₃, whose films are paramagnetic metals (Wang et al., arXiv:2504.07369, 2025)."], "caution": "Some of these results are doubtful; see the notes after them.", "structure": {"cell": {"a": 4.879, "b": 8.535, "c": 12.128, "beta": 96.1}, "sites": [["Cu", "4f", 0.0435, 0.0034, 0.1255], ["Fe", "4f", 0.0477, 0.5615, 0.3759], ["Ge", "2e", 0.3938, 0.25, 0.4882], ["Ge", "2e", 0.507, 0.25, 0.7608], ["Ge", "2e", 0.5952, 0.25, 0.0053], ["Ge", "2e", 0.6636, 0.25, 0.2523], ["O", "2e", 0.2064, 0.25, 0.6683], ["O", "2e", 0.3544, 0.25, 0.8876], ["O", "2e", 0.4282, 0.25, 0.3468], ["O", "2e", 0.4345, 0.25, 0.1278], ["O", "2e", 0.7196, 0.25, 0.5648], ["O", "4f", 0.1332, 0.5798, 0.743], ["O", "4f", 0.203, 0.5819, 0.997], ["O", "4f", 0.2083, 0.0746, 0.4967], ["O", "4f", 0.2848, 0.5836, 0.2472]], "relaxed_in": "r²SCAN+U (U = 3 eV on Cu and 2.5 eV on Fe)", "starting_structure": "a measured one from the Crystallography Open Database"}, "values": {"sites": {"Cu": {"Vzz_1e21_V_per_m2": -13.5, "asymmetry": 0.27, "Vzz_axis": "at 87° to its shortest bond (to O)", "isotope": "63Cu", "quadrupole_coupling_size_MHz": 72.0, "highest_NQR_line_MHz": 36.4}, "Fe": {"Vzz_1e21_V_per_m2": -3.46, "asymmetry": 0.62}, "Ge1": {"Vzz_1e21_V_per_m2": 5.45, "asymmetry": 0.13, "isotope": "73Ge", "quadrupole_coupling_size_MHz": 25.8, "highest_NQR_line_MHz": 4.3}, "Ge2": {"Vzz_1e21_V_per_m2": 5.51, "asymmetry": 0.53, "isotope": "73Ge", "quadrupole_coupling_size_MHz": 26.1, "highest_NQR_line_MHz": 4.25}, "Ge3": {"Vzz_1e21_V_per_m2": -2.6, "asymmetry": 0.91, "isotope": "73Ge", "quadrupole_coupling_size_MHz": 12.3, "highest_NQR_line_MHz": 1.91}, "Ge4": {"Vzz_1e21_V_per_m2": 4.12, "asymmetry": 0.16, "isotope": "73Ge", "quadrupole_coupling_size_MHz": 19.5, "highest_NQR_line_MHz": 3.25}, "O1": {"Vzz_1e21_V_per_m2": 8.44, "asymmetry": 0.73, "isotope": "17O", "quadrupole_coupling_size_MHz": 5.22, "highest_NQR_line_MHz": 1.44}, "O2": {"Vzz_1e21_V_per_m2": -10.0, "asymmetry": 0.79, "isotope": "17O", "quadrupole_coupling_size_MHz": 6.21, "highest_NQR_line_MHz": 1.7}, "O3": {"Vzz_1e21_V_per_m2": 12.3, "asymmetry": 0.43, "isotope": "17O", "quadrupole_coupling_size_MHz": 7.62, "highest_NQR_line_MHz": 2.21}, "O4": {"Vzz_1e21_V_per_m2": -10.3, "asymmetry": 0.78, "isotope": "17O", "quadrupole_coupling_size_MHz": 6.35, "highest_NQR_line_MHz": 1.74}, "O5": {"Vzz_1e21_V_per_m2": 9.02, "asymmetry": 0.8, "isotope": "17O", "quadrupole_coupling_size_MHz": 5.59, "highest_NQR_line_MHz": 1.53}, "O6": {"Vzz_1e21_V_per_m2": -9.79, "asymmetry": 0.78, "isotope": "17O", "quadrupole_coupling_size_MHz": 6.06, "highest_NQR_line_MHz": 1.66}, "O7": {"Vzz_1e21_V_per_m2": -9.83, "asymmetry": 0.54, "isotope": "17O", "quadrupole_coupling_size_MHz": 6.08, "highest_NQR_line_MHz": 1.74}, "O8": {"Vzz_1e21_V_per_m2": 7.73, "asymmetry": 0.72, "isotope": "17O", "quadrupole_coupling_size_MHz": 4.79, "highest_NQR_line_MHz": 1.33}, "O9": {"Vzz_1e21_V_per_m2": -8.29, "asymmetry": 0.98, "isotope": "17O", "quadrupole_coupling_size_MHz": 5.13, "highest_NQR_line_MHz": 1.36}}}, "ground_state": {"method": "r²SCAN+U", "program": "dft", "energy_above_hull_meV_per_atom": 27, "magnetic_order": "antiferromagnetic"}, "notes_on_the_results": {"notes": ["By Löwdin's projections, Cu's d orbitals hold 9.25 electrons, and dxy + dx²−y² − (dxz + dyz)/2 − dz² is −0.67, with z along the axis of Vzz. These counts move charge from anions to cations, so they compare only between sites with like neighbours, and to about 0.03 electron. A positive imbalance makes Vzz more positive, but uneven p orbitals, which aren't counted, often outweigh it.", "Where the asymmetry is near 1, Vzz's sign and axis say little.", "The remaining notes are on the crystal's structure and ground state.", "The electrons with a U may settle in several states, and this is the lowest that a search found in this cell."]}, "run_times": {"this_property": ["r²SCAN+U single point with electric field gradients (84 atoms, 48 k-points, spin-polarised): 3.7 min on 16 vCPUs (AMD EPYC).", "r²SCAN+U single point (84 atoms, 48 k-points, spin-polarised): 5.7 min on 16 vCPUs (AMD EPYC).", "Together these used 2.5 vCPU-hours."]}}